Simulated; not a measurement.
{"formula": "Au2SiTe3", "space_group": "Imm2", "property": "orbital make-up of the electronic states", "method": {"name": "r²SCAN+rVV10, with Löwdin's projections of the states", "program": "our DFT code", "known_error": "In our tests on 61 crystals, our DFT code and VASP agreed within 0.05 eV on a centre and 1 point on a share nine times in ten, but another choice of orbitals often changes a share by 10 to 60% of itself, and typically moves a centre by 0.1 eV, or by 0.3 for an early metal's d and 0.7 for a metal's p."}, "notes": ["Our DFT code projects the states on free atoms' orbitals, made orthogonal by Löwdin's method, and our own script averages over energy, so counts and shares are approximate.", "A shell's centre is the mean energy of the middle 80% of its filled states, over all its element's atoms, and its marks are the means around their 10% and 90% points. Its count includes its share of the bonds, so a formally empty shell has one too.", "Energies are from the Fermi level, and states are counted down to −12 eV, or −17 for Si 3p, Te 5s and Te 5p. A shell may have gaps between its marks, so its centre is a mean and needn't be a level. Weight in a distant band can pull a mark far out, and the centre too.", "Densities of states are of both spins, and are converged to about 5%, except beside narrow peaks and in dips. Those at the Fermi level are averaged over about 0.1 eV, so beside a steep edge they take in its tail.", "The rest of the states lies in shells that aren't named, such as most elements' outer s, or in no orbital, as between the atoms. Most metals' empty p shells aren't projected on, so their neighbours' counts and shares take in part of that weight.", "These states are calculated without spin–orbit coupling, which would split Au 5d and Te 5p."], "caution": "The crystal's structure or ground state is in some doubt; see the notes after the results.", "values": {"filled_shells": {"Au 5d": {"electrons_per_atom": 9.7, "centre_eV": -4.23, "lower_mark_eV": -5.4, "upper_mark_eV": -2.1}, "Si 3p": {"electrons_per_atom": 2.5, "centre_eV": null, "lower_mark_eV": null, "upper_mark_eV": -1.6}, "Te 5s": {"electrons_per_atom": 1.8, "centre_eV": -12.04, "lower_mark_eV": -13.2, "upper_mark_eV": -5.8}, "Te 5p": {"electrons_per_atom": 4.3, "centre_eV": -3.69, "lower_mark_eV": -6.4, "upper_mark_eV": -0.8}}, "states_at_the_fermi_level_per_eV_per_atom": 0.18, "mean_states_per_eV_per_atom_in_ranges_from_the_fermi_level": {"−1.5 to 0 eV": 0.5, "−0.3 to 0 eV": 0.23, "0 to 0.3 eV": 0.2, "0 to 1.5 eV": 0.16}, "shares_at_the_fermi_level_percent": {"Te 5p": 58, "Au 5d": 19, "Si 3p": 9, "Te 5s": 3, "the rest": 11}, "states_at_the_fermi_level_per_eV_per_atom_of_its_element": {"Au 5d": 0.099, "Si 3p": 0.099, "Te 5s": 0.009, "Te 5p": 0.2}}, "structure": {"cell": {"a": 4.448, "b": 12.874, "c": 6.102}, "sites": [["Au", "4d", 0, 0.3382, 0], ["Si", "2a", 0, 0, 0.0298], ["Te", "2b", 0, 0.5, 0.2896], ["Te", "4d", 0, 0.164, 0.2557]], "relaxed_in": "r²SCAN+rVV10", "starting_structure": "a calculated one from the Open Quantum Materials Database"}, "ground_state": {"method": "r²SCAN+rVV10", "program": "our DFT code", "energy_above_hull_meV_per_atom": 119, "magnetic_order": "none"}, "notes_on_the_results": {"notes": ["Part of Si 3p lies far down, among the s bands, which pull its lower mark down to −12.2 eV, and can pull its centre too, which comes out at −5.12 eV, so neither is given as a value.", "Within 1.5 eV of the Fermi level the density of states, per eV and atom and averaged over about 0.1 eV, is highest (0.70) at −1.10 eV. Within 1.5 eV of the Fermi level it is lowest (0.091) at +0.70 eV.", "The remaining notes are on the crystal's structure and ground state.", "Another structure of this formula, one built by analogy with a form of Cu₂SiTe₃, in space group Cc, lies 47 meV per atom below the crystal."]}, "run_times": {"this_property": ["Our DFT code, r²SCAN+rVV10 single point with density of states (6 atoms, 9×9×9 k-mesh, 16×16×16 k-mesh for the density of states): 33 s on 16 vCPUs (AMD EPYC)."]}}